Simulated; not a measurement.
{"formula": "CrTiMoO6", "space_group": "P4_2nm", "property": "band gap", "method": {"name": "HSE06, without phonons or spin–orbit coupling", "program": "dft", "known_error": "In our tests on 44 magnetic insulators of 3d metals, HSE06 missed the measured gap, mostly an edge of absorption, by 0.7 eV on average, and was usually too wide."}, "notes": ["Those differ slightly, which adds to the error of any difference between the runs, and can by itself fail a check.", "The least direct gap is taken within one spin.", "HSE06's band edges were sought on its k-mesh, at points where the ground state's bands lie at or near their edges, and where its own levels pointed to a narrower gap. So a place that symmetry doesn't fix is usually taken from those bands, and is only rough.", "An atomic sphere holds only a third to three quarters of a 4d or 5d ion's spin.", "Coordinates of k are in the reciprocal axes of the conventional cell.", "The remaining notes are on the crystal's structure and ground state.", "The gap in r²SCAN+U may be too narrow, but a U on Mo or W can also open a gap in a crystal that is really a metal.", "r²SCAN+U can choose the wrong magnetic order, or give one to a crystal that really has none."], "caution": "Some of these results are doubtful; see the notes after them.", "structure": {"cell": {"a": 4.568, "c": 9.087}, "sites": [["Cr", "2a", 0, 0, 0], ["Ti", "2a", 0, 0, 0.3379], ["Mo", "2a", 0, 0, 0.667], ["O", "4c", 0.1961, 0.1961, 0.4954], ["O", "4c", 0.1963, 0.1963, 0.8331], ["O", "4c", 0.2014, 0.2014, 0.1662]], "relaxed_in": "r²SCAN+U (U = 1 eV on Cr, 1.4 eV on Ti and 2.7 eV on Mo)", "starting_structure": "a calculated one from the Alexandria database"}, "values": {"band_gap_eV": 1.55, "gap_type": "indirect", "valence_top_at": "R", "conduction_bottom_at": "near k = (0.23, 0.23, 0)", "least_direct_gap_eV": 1.59, "least_direct_gap_at": "near k = (0.23, 0.23, 0)", "sizes_of_the_largest_moments_within_atomic_spheres_μB": {"Cr": 2.45, "Mo": 0.57}}, "ground_state": {"method": "r²SCAN+U", "program": "dft", "energy_above_hull_meV_per_atom": 10, "band_gap_eV": 1.13, "magnetic_order": "ferromagnetic"}, "notes_on_the_results": {"notes": ["Both edges belong to the majority spin.", "HSE06 can hold up moments and open a false gap in a compound of a 4d or 5d metal that is really a metal, as many ruthenates and molybdates are."]}, "run_times": {"this_property": ["HSE06 single point with band energies (18 atoms, 75 k-points, bands at 9 k-points, spin-polarised): 71 s on 16 vCPUs (AMD EPYC).", "PBEsol+U single point, 2 runs (18 atoms, 18 k-points, spin-polarised): 11 s each on 4 vCPUs (AMD EPYC).", "PBEsol+U search for the lowest filling of the orbitals (18 atoms, 18 k-points, spin-polarised, light settings): 39 s on 4 vCPUs (AMD EPYC).", "HSE06 single point with band energies (18 atoms, 75 k-points, bands at 9 k-points, spin-polarised): 4.8 min on 16 vCPUs (AMD EPYC).", "Together these used 1.7 vCPU-hours."]}}